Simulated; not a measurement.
{"formula": "PaRu3H", "space_group": "Pm-3m", "property": "electric field gradients and quadrupole couplings", "method": {"name": "r²SCAN", "program": "dft", "known_error": "In our tests on 74 crystals, 83 quadrupole couplings of various elements lay typically 10% from the measured ones, and within 25% four times in five, though small ones can be far off."}, "notes": ["The gradients are for atoms at rest. Vzz is the tensor's principal value of largest size. A coupling is the size of eQVzz/h, for the isotope's tabulated quadrupole moment Q (Stone, IAEA, INDC(NDS)-0833, 2021).", "Spin–orbit coupling is left out, which can move the gradients at and beside Pa. In our tests it moved some heavy elements' by next to nothing, and Bi's in Bi₂Se₃ by over half.", "Our tests had no ²H.", "The remaining notes are on the crystal's structure and ground state.", "Few compounds of Pa have been made, so a missing competing phase is likelier than usual.", "DFT can miss strong correlation in the 5f bands of protactinium, so the real states at the Fermi level may be quite different."], "values": {"sites": {"Pa": {"Vzz_1e21_V_per_m2": 0.0}, "Ru": {"Vzz_1e21_V_per_m2": -5.52, "asymmetry": 0.0, "Vzz_axis": "along ⟨100⟩ (towards a neighbouring H)", "isotope": "101Ru", "quadrupole_coupling_size_MHz": 61.4, "highest_NQR_line_MHz": 18.4}, "H": {"Vzz_1e21_V_per_m2": 0.0}}}, "structure": {"cell": {"a": 4.053}, "sites": [["Pa", "1a", 0, 0, 0], ["Ru", "3c", 0, 0.5, 0.5], ["H", "1b", 0.5, 0.5, 0.5]], "relaxed_in": "r²SCAN", "starting_structure": "a calculated one from the Open Quantum Materials Database"}, "ground_state": {"method": "r²SCAN", "program": "dft", "energy_above_hull_meV_per_atom": 0, "magnetic_order": "none"}, "notes_on_the_results": {"notes": ["Among the atoms of Ru, Vzz lies along 3 different directions.", "By Löwdin's projections, Ru's d orbitals hold 7.27 electrons, and dxy + dx²−y² − (dxz + dyz)/2 − dz² is +0.07, with z along the axis of Vzz. These counts move charge from anions to cations, so they compare only between sites with like neighbours, and to about 0.03 electron. A positive imbalance makes Vzz more positive, but uneven p orbitals, which aren't counted, often outweigh it."]}, "run_times": {"this_property": ["r²SCAN single point with electric field gradients, 2 runs (5 atoms): 13 s (5,488 k-points) and 21 s (2,916 k-points) on 4 vCPUs.", "r²SCAN single point (5 atoms, 1,372 k-points): 5 s on 4 vCPUs (AMD EPYC).", "Together these used 2.6 vCPU-minutes."]}}